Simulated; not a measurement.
{"formula": "AgNb3O8", "space_group": "Cm", "property": "Bader charges", "method": {"name": "r²SCAN, with Bader's analysis of the density", "program": "our DFT code", "known_error": "In our tests on over 100 crystals, our DFT code's and VASP's mean charges of an element differed by 0.01 e in the median, and by about 0.3 e at most, in perchlorates, where our DFT code's match a calculation with all the electrons."}, "notes": ["Sites are numbered by element in the order of the structure's list, and are given only where an element's atoms differ by 0.05 e or more.", "A Bader charge is not an oxidation state: in a salt it's usually smaller, and in an alloy it also counts how the atoms share the space.", "Our own script averages the atoms' charges, and gives any maximum of the density on a bond between two like atoms of a non-metal or metalloid to those atoms.", "The remaining notes are on the crystal's structure and ground state.", "r²SCAN puts Cu's and Ag's filled d levels too high, so such a compound's gap is typically 0.8 to 1.5 eV too narrow, and can close."], "structure": {"cell": {"a": 13.087, "b": 3.829, "c": 7.298, "beta": 107.48}, "sites": [["Ag", "2a", 0, 0, 0], ["Nb", "2a", 0.0363, 0, 0.5403], ["Nb", "2a", 0.2632, 0, 0.9954], ["Nb", "2a", 0.3294, 0, 0.5475], ["O", "2a", 0.1199, 0, 0.8471], ["O", "2a", 0.1866, 0, 0.543], ["O", "2a", 0.2988, 0, 0.285], ["O", "2a", 0.3621, 0, 0.8514], ["O", "2a", 0.5031, 0, 0.5785], ["O", "2a", 0.7709, 0, 0.0261], ["O", "2a", 0.8757, 0, 0.5777], ["O", "2a", 0.9921, 0, 0.289]], "relaxed_in": "r²SCAN", "starting_structure": "a calculated one from the Alexandria database"}, "values": {"mean_charges_e": {"Ag": 0.72, "Nb": 2.85, "O": -1.16}, "charges_of_unlike_sites_e": {"O1": -1.16, "O2": -1.16, "O3": -1.11, "O4": -1.2, "O5": -1.24, "O6": -1.17, "O7": -1.24, "O8": -0.98}, "mean_basin_volumes_Å3": {"Ag": 22.8, "Nb": 9.7, "O": 15.0}}, "ground_state": {"method": "r²SCAN", "program": "our DFT code", "energy_above_hull_meV_per_atom": 72, "magnetic_order": "none"}, "notes_on_the_results": {"notes": ["The remaining notes are on the crystal's structure and ground state.", "Another structure of this formula, one built by analogy with a form of AgTa₃O₈, in space group P2_1/c, lies 72 meV per atom below the crystal.", "Another structure of this formula, a measured one (COD 7209349) in space group Ibam, lies 63 meV per atom below the crystal."]}, "run_times": {"this_property": ["Our DFT code, r²SCAN single point with Bader charges (12 atoms, 225 k-points): 49 s on 4 vCPUs (Intel Xeon)."]}}